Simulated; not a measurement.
{"formula": "PbBi2Te2Se2", "space_group": "R-3m", "property": "refractive index and optical absorption", "method": {"name": "r²SCAN+rVV10 by independent particles, moved to HSE06's gap, without excitons, local fields, phonons or spin–orbit coupling", "program": "dft", "known_error": "In our test on PbTe, whose gap spin–orbit coupling nearly closes, this method falsely made it a solar cell of 28% efficiency."}, "notes": ["Local fields would lower the index and the absorption most for light polarised perpendicular to its layers. In our tests on four layered semiconductors, that index less the one within the layers was 0.2 to 0.6 too high, so a large birefringence may be half the real one, and a small one many times too small or of the wrong sign. If p, d or f levels of Pb, Bi and Te form a band edge, spin–orbit coupling mixes them, which can brighten a weak or forbidden transition, though not one that parity forbids.", "The onsets share the error of HSE06's gap. In our tests on 56 compounds of Tl, Pb or Bi, HSE06 without spin–orbit coupling missed the measured gap by 0.5 eV on average, and was usually too wide.", "Coordinates of k are in the reciprocal axes of the conventional cell.", "The remaining notes are on the crystal's structure and ground state.", "The ground state's two gaps alone don't show whether spin–orbit coupling has inverted the bands.", "Without spin–orbit coupling, the gap in r²SCAN+rVV10 of a compound of Pb, Bi or Po can be far wider than the real one, as it is in PbTe and Bi₂Te₃.", "With spin–orbit coupling a gap in r²SCAN+rVV10 is usually too narrow, unless the bands are inverted, so it needn't be nearer the real one than the gap without."], "caution": "Some of these results are doubtful; see the notes after them.", "values": {"refractive_index_at_long_wavelengths": 4.36, "electronic_permittivity": 19.1, "refractive_index_at_589_nm": 6.34, "refractive_index_at_589_nm_by_polarisation": {"across c": 6.69, "along c": 5.62}, "birefringence_at_long_wavelengths": 0.178, "birefringence_at_589_nm": 1.072, "abbe_number": null, "onset_of_direct_absorption_at_1_per_μm_eV": 1.19, "onset_above_band_gap_eV": 0.46, "onset_of_direct_absorption_at_10_per_μm_eV": 1.69, "direct_absorption_at_589_nm_per_μm": 35, "efficiency_of_an_ideal_solar_cell_0.5_μm_thick_by_direct_absorption_percent": 18.1}, "structure": {"cell": {"a": 4.313, "c": 41.543}, "sites": [["Pb", "3a", 0, 0, 0], ["Bi", "6c", 0, 0, 0.4209], ["Te", "6c", 0, 0, 0.1295], ["Se", "6c", 0, 0, 0.2904]], "relaxed_in": "r²SCAN+rVV10", "starting_structure": "a guess, made by putting other elements into another crystal's structure, and relaxing or resizing it with learned potentials"}, "ground_state": {"method": "r²SCAN+rVV10", "program": "dft", "energy_above_hull_meV_per_atom": 0, "magnetic_order": "none"}, "notes_on_the_results": {"notes": ["Spin–orbit coupling takes much of HSE06's gap, so this spectrum, which lacks it, may be far from the real one.", "Every transition is moved up by 0.16 eV, which makes the least direct gap 0.73 eV, as in HSE06. That is also its band gap.", "The transition across r²SCAN+rVV10's least direct gap, at the zone-boundary point k = (0, 0, 1.5), is weak: its Kane energy 2|p|²/m is 0.80 eV, as a mean over polarisations (0.00 across c and 2.4 along c). The first transition at that point whose mean Kane energy is 1 eV or more lies 0.87 eV higher.", "Direct absorption that is under 1 per μm, but can still matter in a thick piece, begins at the least direct gap of 0.73 eV.", "The polarisations' onsets lie close together: their spread, from where one reaches 1 per μm to where all do, is 0.08 eV.", "Up to 8 eV, the mean ε₂, smoothed by 0.1 eV, has a peak of 54 at 2.7 eV.", "Light of 589 nm lies above the direct gap, so the index there is the real part of a complex one, which we haven't tested and which can change fast with the wavelength. The mean index rises by 0.5265 from 656 to 486 nm, for an Abbe number of 10.1, which doesn't count, since the crystal absorbs at or near those wavelengths.", "Sunlight (AM1.5G) offers 58.9 mA/cm² above the band gap of 0.73 eV, of which a film 500 nm thick on a mirror, with no reflection at its front, absorbs 44.1. With only the radiative loss of a perfect absorber with that gap, a film's efficiency would be 18.1%.", "Spin–orbit coupling, which is left out, narrows the least direct gap by 0.60 eV, and may move the onsets by as much. A solar cell's efficiency could be far from this one.", "Spin–orbit coupling may invert these bands, which would make this spectrum's edge false."]}, "run_times": {"this_property": ["HSE06 single point with band energies (7 atoms, 100 k-points, bands at 4 k-points): 30 s on 16 vCPUs (AMD EPYC).", "r²SCAN+rVV10 single point with independent-particle optics (7 atoms, 100 k-points, 94 bands, k·p interpolation between the k-points): 37 s on 4 vCPUs (AMD EPYC).", "r²SCAN+rVV10 single point with independent-particle optics (7 atoms, 100 k-points, 1 k-point for the optics, 12 empty bands): 17 s on 4 vCPUs (AMD EPYC).", "Together these used 12 vCPU-minutes."]}}